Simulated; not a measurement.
{"formula": "ZnAlAsSe", "space_group": "R3m", "property": "quasiparticle band gap", "method": {"name": "G₀W₀ from r²SCAN, without phonons or spin–orbit coupling, but for the values that name the coupling", "program": "dft", "known_error": "In our tests on 44 semiconductors without heavy atoms, none an oxide, G₀W₀ from r²SCAN missed the measured band gap by 0.15 eV on average, and was more often too wide."}, "notes": ["For the gap with spin–orbit coupling, each band edge is moved as the coupling moves it in r²SCAN.", "The DFT code gives the quasiparticle levels, and our own scripts extrapolate them in plane waves and k-points and interpolate them onto a denser mesh of k-points."], "structure": {"cell": {"a": 4.011, "c": 19.629}, "sites": [["Zn", "3a", 0, 0, 0], ["Al", "3a", 0, 0, 0.496], ["As", "3a", 0, 0, 0.1234], ["Se", "3a", 0, 0, 0.6205]], "relaxed_in": "r²SCAN", "starting_structure": "a calculated one, made by putting other elements into a structure from the Materials Project or the Crystallography Open Database and relaxing it with the learned potential PET-OMat"}, "values": {"band_gap_eV": 2.76, "gap_type": "direct", "valence_top_at": "Γ", "conduction_bottom_at": "Γ", "least_direct_gap_eV": 2.76, "numerical_error_eV": 0.06, "quasiparticle_weight_at_valence_top": 0.78, "quasiparticle_weight_at_conduction_bottom": 0.81, "gap_between_the_same_states_in_r²SCAN_eV": 2.0, "gap_between_the_same_states_with_bare_exchange_eV": 7.8, "band_gap_with_spin_orbit_eV": 2.66, "least_direct_gap_with_spin_orbit_eV": 2.66}, "ground_state": {"method": "r²SCAN", "program": "dft", "energy_above_hull_meV_per_atom": 1, "band_gap_eV": 2.0, "magnetic_order": "none"}, "notes_on_the_results": {"notes": ["On 128 k-points, with the screening and the empty bands cut off at 100 eV, G₀W₀'s gap is an unconverged 2.73 eV. Extrapolating the mesh, from 32 and 128 points, changes that by +0.03 eV. Extrapolating the basis, by runs with harder PAW files and cutoffs of up to 400 eV on a coarser mesh, and by a remainder that is fitted to higher cutoffs in small cells, changes it by +0.01 eV. The numerical error is about ±0.06 eV, mostly from the basis."]}, "run_times": {"this_property": ["G₀W₀@r²SCAN quasiparticle energies with their ground state, 6 runs (4 atoms): from 6 s (4 k-points, 230 bands, 100 eV screening cutoff) to 33 s (128 k-points, 230 bands, 100 eV screening cutoff) on 4 vCPUs (AMD EPYC), summing to 94 s.", "r²SCAN single point with band energies (4 atoms, 108 k-points, bands at 16 k-points): 4 s on 4 vCPUs (Intel Xeon 6975P-C).", "r²SCAN+SOC single point with band energies (4 atoms, 108 k-points, with a search for the band edges over many further k-points): 3 s on 16 vCPUs (AMD EPYC).", "Together these used 7.3 vCPU-minutes."]}}